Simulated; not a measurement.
{"film": "amorphous In–Ga oxide (In:Ga = 1:2)", "defect": "one added H", "method": "Plane-wave PAW DFT in VASP 6.6.1, with the potentials In_d, Ga_d_GW, Zn, O and H, at 450 eV, in a periodic amorphous cell of about 72 metal atoms, made self-consistent at the one k-point (¼, ¼, ¼). Each run begins with a rough one in PBEsol, which in a charged cell gives a BRMIX warning, as it starts from neutral atoms. Every run is a single point at a structure that r²SCAN relaxed in our DFT code, in a cell that a learned potential had quenched. A defect's structure is a minimum from a search about one site. It needn't be the lowest there, nor its charge the stable one. The cell has one defect for about 100 O, and a uniform background cancels any charge. Its O are matched to the perfect film's by the least movement, which also names any vacant site, and a distance from the defect is from the nearest of that site and its H. r²SCAN and LAK are meta-GGAs, and HSE06 is a screened hybrid. A shift is a core electron's binding energy, as XPS sees it, less its element's mean in the perfect cell. An initial-state shift has no hole, and is that of the depth of r²SCAN's 1s level, for the metals too. A shift with the hole comes from the cost in total energy of taking an electron from one atom's O 1s, In 3d, Ga 2p or Zn 2p shell and out of the cell, while the valence electrons relax, without spin, and the atoms and the other core electrons are held. That cost less the 1s level's depth is set against its mean over eight O, or two atoms of that metal, drawn at random from the perfect cell, and the difference is added to the initial-state shift. A defect's cell is aligned with the perfect one on the levels of the half of the atoms that lie furthest from the defect. The atoms described are any hydroxyl's O, the nearest metal to any H on metal and, where electrons are trapped, the nearby metal or pair of metals whose spheres gain most s electrons in r²SCAN. Beside an H, those must also match the metals that hold the electrons in our DFT code. If that leaves no O or no metal, the most changed one is added, which is that within 4 Å whose 1s level the defect moves most, up or down. In, Ga and Zn count as bonded to O within 2.65, 2.35 and 2.5 Å, and to H within 2.45, 2.2 and 2.25, and H to O within 1.3.", "film's_making": "The film is modelled by 8 cubic, periodic and stoichiometric cells of 180 atoms, with no surface and no hydrogen of their own. A learned potential cooled each from a melt, at 10 K/ps from 1,900 to 700 K, at no pressure. r²SCAN relaxed the cells to zero pressure, though a cube keeps a shear stress of about 1 GPa, and aged them: it put a vacancy (neutral, and +2) or a proton at each O, or a hydride beside each metal atom, relaxed, undid that and relaxed again, and kept any form that was over 0.04 eV lower with no O–O or metal–metal bond. A wider search can still find lower ones. A sputtered or ALD film isn't made so, and its structure may differ.", "known_errors": "An initial-state shift can have the wrong sign beside a defect: in our first 450 or so defects, r²SCAN's hole added 0.4 to 1.0 eV at a hydroxyl, and took 0.3 to 1.0 eV from a metal with trapped electrons, 0.2 ± 0.1 from a hydride's metal and 0.1 ± 0.2 from an O beside a vacancy. Beside a charged defect that was alone, with no free carriers, the shifts would be roughly 0.2 eV higher for each positive charge and lower for each negative one, which can be 100% of them, and that isn't added. The few drawn atoms leave the zero of the shifts with a hole unsure by about 0.04 eV, or 8% of a shift of 0.5 eV. In five defects' cells, a cutoff of 600 eV or four k-points moved r²SCAN's shifts by at most 0.01 eV, or 2% of their mean size. Between gases, such shifts were within about 5% of those of PySCF with all electrons, though each metal had only two or three gases. No larger cell was tried, and no second code has repeated a film.", "lab_check": "Against hydroxyls' measured O 1s shifts in eight crystalline hydroxides and oxyhydroxides, r²SCAN's were 14% (0.16 eV) off on average, mostly too small, which passes our bar of 25%. LAK's and HSE06's were 12% off. In amorphous InGaZnO₄, ZnGa₂O₄ and ZnAl₂O₄, seven separations of O 1s from a metal's line, less the same in that metal's own oxide, were 92% (0.23 eV) off in r²SCAN, which misses that bar, though the sources themselves scatter by 0.1 to 0.3 eV. The shifts of metal–metal bonds in GaSe and InSe had the right sign and were 33% too small, but are too few for a test. No shift at a vacancy or a hydride was checked.", "series": "XPS shifts: added H atoms in amorphous In–Ga oxide (In:Ga = 1:2)", "cell": {"name": "cell 7, site 124", "atoms_with_no_defect": "In24 Ga48 O108", "side_Å": 13.11, "film's_density_g/cm³": 5.82}, "charge": "−1", "hydrogen_is": "a hydroxyl", "atoms_within_4_Å_of_the_defect_or_described_below,_by_their_numbers_in_this_cell,_xyz_in_Å": "H 180: 0.00 0.00 0.00; O 172: 0.52 -0.55 0.63; O 121: 0.05 1.46 -1.45; O 150: -1.34 -1.04 -1.59; Ga 30: 1.61 0.49 1.85; Ga 62: -0.63 -1.97 1.53; O 178: -2.29 -1.24 0.88; In 14: 2.57 -1.08 -0.61; O 98: -1.78 1.65 1.84; In 11: -0.26 -0.04 -3.12; O 88: 3.03 0.61 0.70; Ga 32: -3.11 -0.62 -0.73; O 80: -0.67 -0.84 3.08; O 124: 2.05 -0.29 -2.60; O 90: 1.15 2.17 2.27; In 9: -1.56 2.75 -1.26; Ga 59: -0.91 -2.80 -1.88; O 179: -3.17 1.35 -0.63; Ga 34: 1.32 2.80 -1.72; O 103: -0.87 -3.54 -0.16; In 20: -2.61 -0.14 2.65; Ga 64: -0.57 2.81 2.46; O 81: 0.91 -3.16 1.88; O 146: 2.04 -0.66 3.22", "about_this_form": ["In r²SCAN this form's highest filled level lies over the conduction edge or within 0.3 eV of it, so in a larger cell the band may take its electrons.", "Its H is bonded as at charge +1, and metals nearby trap the two further electrons. Except in Ga-rich films with no In, such forms nearly always lie over their site's form at +1 in HSE06, even with the Fermi level at the conduction edge."], "atoms": [{"line": "O 1s of atom 172", "is": "a hydroxyl's O", "neighbours_(and_how_many_O_each_metal_has)": "Ga at 1.94 Å (4 O), Ga at 2.04 Å (6 O), In at 2.46 Å (3 O); H at 0.982 Å", "from_the_defect_Å": 0.98, "in_the_perfect_film": "Ga at 1.87 Å (4 O), Ga at 1.95 Å (6 O), In at 2.14 Å (5 O)", "moved_from_there_Å": 0.65, "initial-state_shift_in_r²SCAN_eV": 1.25, "of_which_the_change_from_the_perfect_film_eV": 1.34, "shift_with_the_hole_eV": {"r²SCAN": 1.52, "LAK": 1.61, "HSE06": 1.48}}, {"line": "In 3d of atom 14", "is": "a metal with a share of the trapped electrons", "neighbours": "O at 2.19, 2.20 and 2.46 Å; nearest metal In at 3.01 Å", "from_the_defect_Å": 2.85, "in_the_perfect_film": "O at 2.07, 2.10, 2.14, 2.16 and 2.40 Å; nearest metal Ga at 2.95 Å", "moved_from_there_Å": 0.2, "s_electrons_gained_in_r²SCAN": 0.35, "initial-state_shift_in_r²SCAN_eV": 0.16, "of_which_the_change_from_the_perfect_film_eV": -0.3, "shift_with_the_hole_eV": {"r²SCAN": -0.69, "LAK": -0.68, "HSE06": -0.77}}], "other_atoms_within_4_Å": {"columns": "the atom (and its neighbours), its distance from the defect in Å, its initial-state shift in r²SCAN, and the change in that from the perfect film, in eV", "rows": ["O 121 (In2Ga) 2.06 0.14 0.29", "O 150 (InGa2) 2.32 -0.07 0.17", "Ga 30 (4 O) 2.50 0.23 0.27", "Ga 62 (6 O) 2.57 0.18 0.23", "O 178 (InGa2) 2.75 -0.52 0.13", "O 98 (In2Ga) 3.05 -0.34 0.13", "In 11 (6 O) 3.13 0.00 0.17", "O 88 (InGa2) 3.17 -0.10 -0.13", "Ga 32 (5 O) 3.26 0.33 0.14", "O 80 (InGa2) 3.26 -0.42 -0.16", "O 124 (In2Ga2) 3.32 0.08 0.04", "O 90 (Ga3) 3.34 0.22 0.01", "In 9 (5 O) 3.40 0.07 0.12", "Ga 59 (4 O) 3.49 0.03 0.04", "O 179 (In2Ga2) 3.51 -0.03 0.08", "Ga 34 (4 O) 3.54 -0.11 0.10", "O 103 (Ga4) 3.65 1.06 -0.04", "In 20 (6 O) 3.72 -0.52 0.02", "Ga 64 (4 O) 3.78 -0.06 0.13", "O 81 (InGa2) 3.79 0.31 0.32", "O 146 (InGa2) 3.86 0.42 0.31"]}, "initial-state_shifts_in_r²SCAN_of_the_cell's_107_O_other_than_a_hydroxyl's": {"mean_change_from_the_perfect_film_of_the_12_within_4_Å_eV": 0.1, "greatest_eV": {"here": 1.06, "at_the_same_sites_in_the_perfect_film": 1.1}, "number_over_+0.8_eV": {"here": 3, "at_the_same_sites_in_the_perfect_film": 2}}, "rough_addition_to_the_shifts_beside_the_defect_if_it_were_alone,_with_no_background_or_free_carriers,_as_a_point_charge_in_the_film's_calculated_static_permittivity_eV": -0.2, "mean_seconds_for_one_hole_on_16_vCPUs,_with_the_last_two_starting_from_r²SCAN's_orbitals": {"the start in PBEsol": 307, "r²SCAN": 512, "LAK": 637, "HSE06": 3188}, "run_times": ["r²SCAN ground state, with core levels and field gradients, in VASP, 2 runs (180 to 181 atoms): 553 to 566 s each on 16 vCPUs (Intel Xeon).", "single points with a core hole in r²SCAN, then LAK, then HSE06, in VASP, 2 runs (181 atoms): 3,991 to 5,302 s each on 16 vCPUs (AMD EPYC).", "LAK ground state, with core levels and field gradients, in VASP (181 atoms): 856 s on 16 vCPUs (AMD EPYC).", "HSE06 ground state, with core levels and field gradients, in VASP (181 atoms): 5,689 s on 16 vCPUs (Intel Xeon)."]}